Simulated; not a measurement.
{"formula": "Sc6NiRh", "space_group": "I4/mmm", "property": "magnetic ground state among collinear orders", "method": {"name": "r²SCAN", "program": "dft", "known_error": "On metals of V to Ni other than oxides and halides in our tests, it told rightly whether a magnet has a net moment or is an antiferromagnet in 82 of 96, made strong magnets' net moments 14% too large on average, and gave moments to 13 of 22 that have no magnetic order. Its competing phases and elements may have used any of our builds. Put on one zero, their energies agreed within 0.13 meV per atom in nine of ten, but about one magnetic run in fifty ended in another state."}, "notes": ["The moments are spins alone, and a site's is that within a sphere whose radius is about 0.4 of its atom's shortest bond.", "A label such as Sc1 counts that element's sites, in the structure's order.", "The polarisation is averaged over about 0.1 eV.", "Moments that are too large can reverse the polarisation's sign, as they do in iron.", "In our tests r²SCAN made most magnetic metals' net moments too large, a few by over half. A weak moment can be several times too large, and even a large one may not be real."], "caution": "Some of these results are doubtful; see the notes after them.", "structure": {"cell": {"a": 4.616, "c": 15.544}, "sites": [["Sc", "4e", 0, 0, 0.2496], ["Sc", "8g", 0, 0.5, 0.098], ["Ni", "2a", 0, 0, 0], ["Rh", "2b", 0, 0, 0.5]], "relaxed_in": "r²SCAN", "starting_structure": "a calculated one from the Alexandria database"}, "values": {"magnetic_order": "ferromagnetic", "kind_of_order_is_decided_in_this_method": true, "net_moment_μB_per_formula_unit": 3.97, "magnetisation_T": 0.28, "site_moments_μB": {"Sc1": 0.74, "Sc2": 0.18, "Ni": 0.32, "Rh": 0.09}, "spin_polarisation_at_fermi_level_percent": 52, "list_of_orders": [{"order": "parallel spins", "energy_meV_per_magnetic_atom": 0}, {"order": "spins opposed in all of the Sc2–Sc2 pairs at 3.05 Å, none of the Sc1–Sc1 pairs at 3.26 Å, none at 4.62 Å and none of the Sc2–Sc2 pairs at 4.73 Å (no moment on Ni)", "energy_meV_per_magnetic_atom": 13.9}, {"order": "spins opposed in none of the Sc2–Sc2 pairs at 3.05 Å, 1/4 of the Sc1–Sc1 pairs at 3.26 Å, half at 4.62 Å and none of the Sc2–Sc2 pairs at 4.73 Å (0.2 to 0.6 μB on only 2/3 of the Sc)", "energy_meV_per_magnetic_atom": 37}]}, "ground_state": {"method": "r²SCAN", "program": "dft", "energy_above_hull_meV_per_atom": 72}, "notes_on_the_results": {"notes": ["By their coarse meshes of k-points, the list's energies can be several meV off.", "This is the lowest state found from 12 collinear starts. The list's distances and energies, per magnetic atom, are from rougher runs with fewer k-points, on the structure relaxed from parallel spins. With the two compared states relaxed and with the full k-points, the best other state lies 10.6 meV per magnetic atom higher. The list leaves out further states, from +53 up. The atoms that count as magnetic here are 1/3 of the Sc."]}}